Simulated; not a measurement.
{"material": "perovskite SrZrO₃ with 4 Hf for Zr in 8 formula units, with its cations in a quasi-random order, stress-free", "wanted": "its permittivity, soft modes and gap, as a capacitor's dielectric", "series": ["perovskite SrMO₃ with 4 Hf for M in 8 formula units, with its cations in a quasi-random order, stress-free: M changes", "perovskite SrZrO₃ with n times 1 Hf for Zr, with its cations in a quasi-random order, stress-free: the share changes", "perovskite SrZrO₃ with 4 M for Zr in 8 formula units, with its cations in a quasi-random order, stress-free: M changes", "perovskite AZrO₃ with 4 Hf for Zr in 8 formula units, with its cations in a quasi-random order, stress-free: A changes"], "method": "Plane-wave PAW DFT in VASP 6.6.1 (a patched build, r10), at 0 K and without spin, in a neutral periodic cell, Sr₈Zr₄Hf₄O₂₄. It has a cutoff of 600 eV, mostly the GW potentials, a correction for Pulay stress, and 8 k-points, moved a quarter of a step off Γ. Its cations' order is the one in that cell whose pair correlations are nearest to a random alloy's. The learned potential PET-MAD searched for distortions from 34 shaken starts, and PBEsol relaxed its lowest minimum. As the cell repeats, its added Hf atoms form an endless network of sites under 4 Å apart. Each functional relaxed the atoms and the lattice itself, and went on downhill wherever a vibration at Γ was unstable, alone or with a strain, whose stiffness was taken from the learned potential. So only distortions with this cell's period were tried. Force constants are by central differences: along all 117 directions in PBEsol, and along the soft and polar ones (22 in r²SCAN+rVV10 and 24 in the LDA) in the others, with PBEsol's between the rest. Optical permittivities and Born charges are by perturbation theory, which VASP doesn't have for meta-GGAs. So each permittivity that is labelled r²SCAN+rVV10 has that functional's structure and forces, but PBEsol's optical part and Born charges on that structure. For fields of 1 MV/cm, the atoms are relaxed at fixed strain under the field's forces on their zero-field Born charges, with the symmetry that the field leaves. Gaps are on a finer mesh through Γ. A hybrid's is for the r²SCAN+rVV10 structure, as PBEsol's gap there plus the hybrid's change from it on a coarse mesh. The dielectric-dependent hybrid is PBE0 with its share of exact exchange set to 1 over PBEsol's mean optical permittivity there.", "definitions": "Permittivities are relative and at fixed strain, for one domain with classical ions at 0 K, and have no part from moving walls, hopping defects or carriers. a, b and c are the conventional axes of the ideal perovskite structure, as this cell deforms them. Where it shears them, values along a, b and c are along the three perpendicular directions that lie nearest to them. A mean is a third of the trace. A numerical range is for every force constant being 0.1 eV/Å² stiffer or softer, and a permittivity is given as over a value where a direction that carries a dipole is too flat to resolve. The permittivity between two fields is the change in electric displacement over the change in field, each applied to the relaxed cell. An axis's soft mode is the lowest transverse vibration that gives at least a tenth of the ions' permittivity along it, or else the one that gives most. Where several give about a tenth, a slight change in the forces can change which that is. A negative frequency is an imaginary one. A polar distortion is one that allows a polarisation which the ions on their ideal sites wouldn't, and may be only a dopant's off-centring. Shifts are from the nearest ideal sites, less the anions' mean shift. Their polarisation has no part from the electrons, and includes that of the atoms that move around a dopant or vacancy, which isn't ferroelectricity. Space groups hold within 0.012 Å, and coordinations are Hoppe's effective ones. A cell's framework is the bonds of the cations on Zr's sites, up to 1.3 times each one's mean length. The cell counts as its phase while it keeps most of the ideal framework's bonds, gains few others, and keeps roughly its shape, so it may be tilted, distorted, or rebuilt around a dopant.", "known_errors": ["Against measurements, where the first method is judged by marks that were set beforehand. In these checks alone, a cell with any polar distortion counts as having a 1/ε of 0, since none of the measured crystals is ferroelectric.", "1/ε of zirconates, hafnates, scandates and like perovskites at room temperature, in r²SCAN+rVV10, PBEsol and the LDA: 22 values are off by a mean 10%, 13% and 11%, or with signs −2.5%, −8% and −2.3% (mark 20%). That passes.", "1/ε between undoped oxides or their axes, in r²SCAN+rVV10, PBEsol and the LDA: 20 changes are off by 23%, 24% and 26% of their mean size (mark 50%); the sign is right in 20, 20 and 20 of 20 (mark 80%). That passes. Scored again afterwards, with each polar cell's own permittivity: 20 changes are off by 24%, 26% and 26% of their mean size; the sign is right in 20, 19 and 20 of 20.", "1/ε with doping or alloying, in rutile, perovskites and MgO, where Al in rutile has only a sign, in r²SCAN+rVV10, PBEsol and the LDA: 7 changes are off by 132%, 122% and 136% of their mean size (mark 50%); the sign is right in 8, 5 and 7 of 10 (mark 80%). That misses. Scored again afterwards, with each polar cell's own permittivity: 7 changes are off by 62%, 72% and 63% of their mean size; the sign is right in 8, 6 and 7 of 10.", "The permittivity in a field has no check against measurements for such oxides.", "Undoped oxides' soft modes at room temperature, in r²SCAN+rVV10, PBEsol and the LDA: 11 values are off by a mean 17%, 27% and 15%, or with signs −14%, −27% and −9% (mark 15%). That misses.", "Undoped oxides' lattice constants at room temperature, in r²SCAN+rVV10, PBEsol and the LDA: 12 values are off by a mean 0.2%, 0.3% and 1.2%, or with signs −0.2%, −0.3% and −1.2% (mark 0.5%). That passes.", "Undoped oxides' optical permittivity, which for the first method is PBEsol's on its structure, in r²SCAN+rVV10, PBEsol and the LDA: 7 values are off by a mean 15%, 16% and 15%, or with signs 15%, 16% and 15% (mark 10%). That misses.", "Undoped oxides' gaps, mostly optical ones, in HSE06, the dielectric-dependent hybrid, r²SCAN+rVV10, PBEsol and the LDA: 18 values are off by a mean 8%, 6%, 29%, 42% and 40%, or with signs −2.6%, 3.0%, −29%, −42% and −40% (mark 10%); 11 changes are off by 38%, 20%, 38%, 48% and 43% of their mean size (mark 50%); the sign is right in 10, 11, 10, 9 and 10 of 11 (mark 80%). That passes.", "A ferroelectric cell's permittivity is that of one frozen domain. So a dopant or strain that makes it more polar can lower it here, and yet raise it at room temperature, by bringing the Curie point nearer. No such permittivity has a check against measurements.", "A finer k-mesh moved a soft mode's force constant by up to 0.1 eV/Å² in rutile, anatase and SrTiO₃, which is about 3% of a permittivity of 100, and 30% of one of 1,000. Equivalent axes can differ by as much. Four cases were repeated whole on finer meshes, which moved their gaps by under 1%.", "In the first 63 repeats in Quantum ESPRESSO, with other potentials, PBEsol's 1/ε differed by a median 3%. Soft crystals differed more: KTaO₃'s permittivity was about 330 here and 2,500 there, and BaO's 109 and 75.", "A doped cell is one arrangement, and not an average over them. So the arrangement, and the cell's shape, can decide the sign of a change, and of a trend with the share.", "The learned potential slightly favours polar forms. Of the first 135 cells that were searched again from another seed, two ended lower, by 1 and 4 meV per formula unit. "], "static_permittivity_along_a_b_c": {"r²SCAN+rVV10": [30.1, 30.1, 31.8], "LDA": [29.3, 29.5, 32.0]}, "mean_static_permittivity": {"r²SCAN+rVV10": 30.7, "LDA": 30.2}, "principal_static_permittivities": {"r²SCAN+rVV10": [28.2, 31.8, 32.0], "LDA": [28.1, 30.6, 32.0]}, "optical_permittivity_along_a_b_c": {"LDA": [4.58, 4.58, 4.54]}, "its_share_of_the_ions'_permittivity": {"r²SCAN+rVV10": [0.12, 0.18, 0.14], "LDA": [0.12, 0.12, 0.23]}, "gap_eV": {"r²SCAN+rVV10": 4.48, "LDA": 3.93, "HSE06": 5.55, "dielectric-dependent hybrid": 6.03}, "dielectric-dependent_hybrid's_share_of_exact_exchange": 0.22, "space_group": {"r²SCAN+rVV10": "P-1", "PBEsol": "P-1", "LDA": "P-1"}, "a_b_c_A": {"r²SCAN+rVV10": [4.09, 4.09, 4.083], "LDA": [4.05, 4.05, 4.038]}, "angles_deg": {"r²SCAN+rVV10": [90.0, 90.0, 90.3], "LDA": [90.0, 90.0, 90.5]}, "volume_per_formula_unit_A3": {"r²SCAN+rVV10": 68.3, "LDA": 66.23}, "mean_polar_shift_of_Zr_along_a_b_c_A": {"r²SCAN+rVV10": [0.0, 0.0, 0.0], "LDA": [0.0, 0.0, 0.0]}, "mean_angle_at_the_anions_that_join_octahedra_deg": {"r²SCAN+rVV10": 156.6, "LDA": 154.8}, "what_explains_them_in_r²SCAN+rVV10": {"by_element": {"Sr": {"mean_bond_A": 2.679, "shortest_bond_A": 2.502, "coordination": 8.0, "largest_shift_A": 0.18}, "Zr": {"mean_bond_A": 2.094, "shortest_bond_A": 2.09, "coordination": 6.0, "largest_shift_A": 0.0}, "Hf": {"mean_bond_A": 2.081, "shortest_bond_A": 2.076, "coordination": 6.0, "largest_shift_A": 0.0}, "O": {"largest_shift_A": 0.46}}, "framework's_bonds": {"ideal": 48, "lost": 0, "new": 0}, "valence_edge": {"over_the_mean_potential_at_the_oxygen_cores_eV": 121.49, "elements'_shares": {"O": 0.94}}, "conduction_edge": {"over_the_mean_potential_at_the_oxygen_cores_eV": 125.96, "elements'_shares": {"Zr": 0.58, "Hf": 0.26, "Sr": 0.09, "O": 0.07}}}, "changes": {"from": "perovskite SrZrO₃, stress-free", "1000 over the mean static permittivity": {"r²SCAN+rVV10": 3.5, "LDA": 2.6, "methods_agree_on_the_sign": "yes"}, "the permittivity between fields of ±1 MV/cm along the most polarisable axis": {"r²SCAN+rVV10": -4.3, "LDA": -3.0, "methods_agree_on_the_sign": "yes"}, "the gap, in eV": {"r²SCAN+rVV10": 0.18, "LDA": 0.13, "HSE06": 0.2, "dielectric-dependent hybrid": 0.26, "methods_agree_on_the_sign": "yes"}}, "r²SCAN+rVV10_structure": {"cell_A": [[8.18, -0.024, 0.0], [-0.024, 8.18, 0.0], [0.0, 0.0, 8.165]], "fractional_positions": {"Sr": "0.9871 0.0168 0.0000; 0.0095 0.9821 0.4999; 0.9824 0.5122 0.9999; 0.0171 0.4897 0.4999; 0.4829 0.0103 0.0001; 0.5176 0.9878 0.5001; 0.4905 0.5179 0.0001; 0.5129 0.4832 0.5000", "Zr": "0.2500 0.2500 0.2500; 0.2500 0.2500 0.7500; 0.2500 0.7500 0.7500; 0.7500 0.2500 0.2500", "Hf": "0.2500 0.7500 0.2500; 0.7500 0.2500 0.7500; 0.7500 0.7500 0.2500; 0.7500 0.7500 0.7500", "O": "0.2978 0.2792 0.0000; 0.0000 0.2849 0.2092; 0.2158 0.9988 0.2098; 0.2022 0.2208 0.5000; 0.9989 0.2844 0.7901; 0.2154 0.9998 0.7906; 0.2244 0.7036 0.0010; 0.9998 0.7158 0.2856; 0.2842 0.5012 0.2902; 0.2756 0.7964 0.4990; 0.9988 0.7152 0.7138; 0.2846 0.5002 0.7094; 0.7198 0.2071 0.9990; 0.5000 0.2151 0.2908; 0.7849 0.9989 0.2862; 0.7802 0.2929 0.5010; 0.5011 0.2156 0.7099; 0.7845 0.0000 0.7142; 0.7916 0.7765 0.0000; 0.5002 0.7842 0.2144; 0.7151 0.5011 0.2138; 0.7084 0.7235 0.5000; 0.5012 0.7848 0.7862; 0.7155 0.5000 0.7858"}}, "run_times": ["a search with the learned potential PET-MAD, 3 runs (20 to 40 atoms): 61 to 113 s each on 16 vCPUs (AMD EPYC, Intel Xeon).", "PBEsol relaxation in VASP, 2 runs (40 atoms): 347 to 396 s each on 32 vCPUs (AMD EPYC).", "PBEsol forces on displaced atoms in VASP, 8 runs (40 atoms): 921 to 2,063 s each on 32 vCPUs (AMD EPYC, Intel Xeon).", "r²SCAN+rVV10 relaxation in VASP (40 atoms): 1,737 s on 32 vCPUs (AMD EPYC).", "PBEsol permittivity and Born charges by perturbation theory in VASP, 2 runs (40 atoms): 1,740 to 1,812 s each on 32 vCPUs (AMD EPYC).", "r²SCAN+rVV10 forces on displaced atoms in VASP, 9 runs (40 atoms): 557 to 1,375 s each on 32 vCPUs (AMD EPYC, Intel Xeon).", "r²SCAN+rVV10 relaxation under constant forces in VASP (40 atoms): 879 s on 32 vCPUs (Intel Xeon).", "r²SCAN+rVV10 levels on a fine mesh in VASP (40 atoms): 866 s on 32 vCPUs (AMD EPYC).", "PBEsol relaxation under constant forces in VASP (40 atoms): 303 s on 32 vCPUs (AMD EPYC).", "PBEsol levels on a fine mesh in VASP, 2 runs (40 atoms): 467 to 596 s each on 32 vCPUs (AMD EPYC, Intel Xeon).", "LDA relaxation in VASP (40 atoms): 359 s on 32 vCPUs (AMD EPYC).", "LDA forces on displaced atoms in VASP, 5 runs (40 atoms): 335 to 3,179 s each on 32 vCPUs (AMD EPYC, Intel Xeon).", "LDA permittivity and Born charges by perturbation theory in VASP (40 atoms): 1,618 s on 32 vCPUs (AMD EPYC).", "LDA relaxation under constant forces in VASP (40 atoms): 252 s on 32 vCPUs (AMD EPYC).", "LDA levels on a fine mesh in VASP (40 atoms): 634 s on 32 vCPUs (AMD EPYC).", "HSE06 single point in VASP, 3 runs (20 to 40 atoms): 479 to 1,385 s each on 32 vCPUs (AMD EPYC, Intel Xeon).", "dielectric-dependent hybrid single point in VASP (40 atoms): 1,389 s on 32 vCPUs (Intel Xeon).", "PBEsol relaxation in VASP, 4 runs (20 atoms): 110 to 218 s each on 16 vCPUs (AMD EPYC, Intel Xeon).", "PBEsol forces on displaced atoms in VASP, 4 runs (20 atoms): 451 to 791 s each on 16 vCPUs (AMD EPYC, Intel Xeon).", "r²SCAN+rVV10 relaxation in VASP, 2 runs (20 atoms): 877 to 967 s each on 16 vCPUs (AMD EPYC).", "PBEsol permittivity and Born charges by perturbation theory in VASP, 2 runs (20 atoms): 544 to 721 s each on 16 vCPUs (AMD EPYC).", "r²SCAN+rVV10 forces on displaced atoms in VASP, 4 runs (20 atoms): 690 to 811 s each on 16 vCPUs (AMD EPYC, Intel Xeon).", "LDA relaxation in VASP, 2 runs (20 atoms): 265 to 301 s each on 16 vCPUs (AMD EPYC).", "LDA forces on displaced atoms in VASP, 5 runs (20 atoms): 120 to 689 s each on 16 vCPUs (AMD EPYC).", "PBEsol levels on a fine mesh in VASP, 2 runs (20 atoms): 223 to 229 s each on 16 vCPUs (AMD EPYC)."]}